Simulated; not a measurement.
{"series": "Guests in place of Ti at the coincidence interface of C54 TiSi2(001) with N-terminated TiN(111)", "what_changes": "the guest", "about": "These values are gathered from the members' own records, and the series may have further members that aren't given here. A pair of members is compared in the methods that have both. The methods disagree on it if two put it in opposite orders, each by more than any stated margin, and it's otherwise too close to tell if one is within that margin. Signs are counted likewise. A percentage is null where the mean size is within the margin. Agreement between methods doesn't show that they're right.", "quantities": [{"quantity": "segregation energy, in eV: the guest's lowest form at the interface less its lowest in the bulk, so negative where it's bound", "methods_and_checks": ["r²SCAN relaxations, from a learned potential's search, with the other methods as single points on those structures, scaled to their own lattices. They're at 0 K, with one guest in a small periodic cell. A guest is kept to its named sort of site, in the bulk too, though it may prefer another. In our tests on 6 cases at interfaces, twice the area moved the lowest segregation energy by 0.04 eV on average (8% of the mean size, and at most 0.11 eV), and the change in the work of separation by 0.07 eV on average (8% of the mean size, and at most 0.18 eV). Harder searches on other potentials found a form over 0.05 eV lower, in the bulk or at the interface, in none of 20 random cases, and on the faces in 4 of 20. None of those tests had a compound wire or SiO2. Too few measurements could be compared to pass or fail our segregation energies at interfaces. Against the only one, a loosely measured enthalpy at Al's interface with Al₂O₃, r²SCAN bound the guest too weakly, by 57% of the measured size. The clean interface already has Ti on a site of the crystal's Si (0.5 Å from the plane) and Si on sites of the crystal's Ti (2.7 to 3.0 Å from the plane). Sites here are named by their atoms in the clean cell. So a guest or vacancy in such an atom's place is really on the other sublattice, and its binding includes that antisite's removal, while the other element in its place restores the crystal's order."], "members": [{"member": "Si in place of Ti", "r²SCAN": -1.94, "PBEsol": -1.72, "RPBE": -1.76}, {"member": "P in place of Ti", "r²SCAN": -1.88, "PBEsol": -1.41, "RPBE": -1.65}, {"member": "S in place of Ti", "note": "A form that counts at the interface moves three or more of the host's atoms by over 0.6 Å in this narrow cell, so its energy may depend on the coverage. ", "r²SCAN": -2.22, "PBEsol": -1.83, "RPBE": -2.07}, {"member": "Cl in place of Ti", "r²SCAN": -2.66, "PBEsol": -2.63, "RPBE": -2.55}], "agreement": {"margin": 0.05, "all methods": {"on_each_member's_sign": {"agree": 4, "disagree": 0}, "on_each_pair's_order": {"agree": 6, "disagree": 0}}, "PBEsol against r²SCAN": {"on_each_member's_sign": {"agree": 4, "disagree": 0}, "on_each_pair's_order": {"agree": 6, "disagree": 0}, "mean_difference": 0.278, "mean_absolute_difference_as_percent_of_the_mean_size": 12.8, "mean_absolute_difference_in_changes_between_members_as_percent_of_their_mean_size": 56.9}, "RPBE against r²SCAN": {"on_each_member's_sign": {"agree": 4, "disagree": 0}, "on_each_pair's_order": {"agree": 6, "disagree": 0}, "mean_difference": 0.168, "mean_absolute_difference_as_percent_of_the_mean_size": 7.7, "mean_absolute_difference_in_changes_between_members_as_percent_of_their_mean_size": 14.9}}}, {"quantity": "change in the ideal work of separation, in eV for each guest, when the interface is parted into two free faces, with the guest on the face of the wire", "methods_and_checks": ["r²SCAN relaxations, from a learned potential's search, with the other methods as single points on those structures, scaled to their own lattices. They're at 0 K, with one guest in a small periodic cell. A guest is kept to its named sort of site, in the bulk too, though it may prefer another. In our tests on 6 cases at interfaces, twice the area moved the lowest segregation energy by 0.04 eV on average (8% of the mean size, and at most 0.11 eV), and the change in the work of separation by 0.07 eV on average (8% of the mean size, and at most 0.18 eV). Harder searches on other potentials found a form over 0.05 eV lower, in the bulk or at the interface, in none of 20 random cases, and on the faces in 4 of 20. None of those tests had a compound wire or SiO2. This sort missed its lab check, of the sign of a guest's effect on adhesion. With the guest in the lowest form that counted on either face, r²SCAN (in some cases r²SCAN+rVV10) had the right sign in 12 of 13 cases where it lowers a measured adhesion, and in 6 of 11 where it raises one (3 of 11 before we found values on oxides' faces unsound, and stopped counting them). With the guest kept on the wire's face those were 9 of 13 and 9 of 11. Most of the measurements are loose, and a bare face can be far more reactive than a real one. The clean interface already has Ti on a site of the crystal's Si (0.5 Å from the plane) and Si on sites of the crystal's Ti (2.7 to 3.0 Å from the plane). Sites here are named by their atoms in the clean cell. So a guest or vacancy in such an atom's place is really on the other sublattice, and its binding includes that antisite's removal, while the other element in its place restores the crystal's order."], "members": [{"member": "Si in place of Ti", "note": "A form that counts on the faces moves three or more of the host's atoms by over 0.6 Å in this narrow cell, so its energy may depend on the coverage. Relaxed again without the guest, the host of the form on the TiN ends in another form, 0.28 eV below the clean parted cell in r²SCAN. The guest's energies there count from that host, whose final single point has forces of up to 0.32 eV/Å. If it takes that form only once the guest has gone, they're too high by as much. In r²SCAN and RPBE, on the faces, the cell without the guest is magnetic, which may be an artefact. The clean TiSi2 parts more easily within itself, so this isn't where the joint would break, and its own atoms may also gain by staying on the other face. So its faces are metastable, and the value of a guest that disturbs them is unsure by up to about 3.9 eV.", "r²SCAN": -2.13, "PBEsol": -2.14, "RPBE": -2.0}, {"member": "P in place of Ti", "note": "Relaxed again without the guest, the host of the form on the TiSi2 ends in another form, 0.17 eV below the clean parted cell in r²SCAN. The guest's energies there count from that host. If it takes that form only once the guest has gone, they're too high by as much. In r²SCAN, PBEsol and RPBE, on the faces, the cell without the guest is magnetic, and the guest can change its moments. The clean TiSi2 parts more easily within itself, so this isn't where the joint would break, and its own atoms may also gain by staying on the other face. So its faces are metastable, and the value of a guest that disturbs them is unsure by up to about 3.9 eV.", "r²SCAN": -4.38, "PBEsol": -4.64, "RPBE": -4.12}, {"member": "S in place of Ti", "note": "A form that counts at the interface moves three or more of the host's atoms by over 0.6 Å in this narrow cell, so its energy may depend on the coverage. A form that counts on the faces moves three or more of the host's atoms by over 0.6 Å in this narrow cell, so its energy may depend on the coverage. In r²SCAN and RPBE, on the faces, the cell without the guest is magnetic, which may be an artefact. The clean TiSi2 parts more easily within itself, so this isn't where the joint would break, and its own atoms may also gain by staying on the other face. So its faces are metastable, and the value of a guest that disturbs them is unsure by up to about 3.9 eV.", "r²SCAN": -3.74, "PBEsol": -3.71, "RPBE": -3.6}, {"member": "Cl in place of Ti", "note": "Relaxed again without the guest, the host of the form on the TiSi2 ends in another form, 0.09 eV below the clean parted cell in r²SCAN. The guest's energies there count from that host. If it takes that form only once the guest has gone, they're too high by as much. A form on the faces that relaxed about 1.3 eV lower isn't counted, since in it the host slid or rebuilt. A form that counts on the faces moves three or more of the host's atoms by over 0.6 Å in this narrow cell, so its energy may depend on the coverage. In r²SCAN, on the faces, the cell without the guest is magnetic, which may be an artefact. The clean TiSi2 parts more easily within itself, so this isn't where the joint would break, and its own atoms may also gain by staying on the other face. So its faces are metastable, and the value of a guest that disturbs them is unsure by up to about 3.9 eV.", "r²SCAN": -4.62, "PBEsol": -4.41, "RPBE": -4.55}], "agreement": {"margin": 0.05, "all methods": {"on_each_member's_sign": {"agree": 4, "disagree": 0}, "on_each_pair's_order": {"agree": 5, "disagree": 1}}, "PBEsol against r²SCAN": {"on_each_member's_sign": {"agree": 4, "disagree": 0}, "on_each_pair's_order": {"agree": 5, "disagree": 1}, "mean_difference": -0.0075, "mean_absolute_difference_as_percent_of_the_mean_size": 3.4, "mean_absolute_difference_in_changes_between_members_as_percent_of_their_mean_size": 17.9}, "RPBE against r²SCAN": {"on_each_member's_sign": {"agree": 4, "disagree": 0}, "on_each_pair's_order": {"agree": 6, "disagree": 0}, "mean_difference": 0.15, "mean_absolute_difference_as_percent_of_the_mean_size": 4.0, "mean_absolute_difference_in_changes_between_members_as_percent_of_their_mean_size": 7.2}}}]}